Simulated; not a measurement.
{"material": "Pd₅B₂ on Si(110)", "family": "metallic compounds on silicon and germanium", "design": {"semiconductor": "Si", "face": "(110)", "contact": "Pd5B2"}, "name": "Pd₅B₂ on Si(110)", "semiconductor": "Si", "semiconductor_face": "(110)", "contact": "Pd5B2", "contact_structure": "relaxed from COD 1525620", "contact_space_group": "C2/c", "spin": "none, so any magnetic order is left out", "terminating_element": null, "segregated_element": null, "method": "Periodic cells of alternating semiconductor and contact, each with two interfaces and its own orientation of the contact, which takes the strain. The learned potential PET-MAD chose each cell's endings and arrangement. Our DFT code then relaxed all but the semiconductor's middle in r²SCAN (PAW, 480 eV). A barrier joins r²SCAN's Fermi level to the bulk's HSE06 band edges through the electrostatic potential in that middle, with spin–orbit coupling in the valence edge. It and the interface energy are means of the cell's two interfaces. The interface energy is against the bulk semiconductor and the strained contact, whose strain energy is the learned potential's, at the chemical potentials given, which are in the middle of any range that is left free, and against the pure element for any added atoms. That with no reservoir has each cell at the potentials that favour it least, of those that the two crystals allow. A relaxation has settled once its forces are under 0.12 eV/Å and the next step promises under 0.03 eV, or once they are under 0.35 eV/Å and two steps have gained under 0.03 eV.", "check_against_measurements": {"summary": "This method failed its comparison with measurements on such contacts. Against published barriers of 12 compound contacts on Si and Ge, half of them sputtered nitrides and most with one reading, it was 0.30 eV off (root mean square). The difference between two contacts was 0.36 eV off, which is worse than the 0.26 eV of predicting none, and had the right sign in only 7 of 18 pairs that differ by 0.2 eV or more. Three of the nitrides, including the worst miss, had an amorphous layer at the interface, which the calculation lacks, but it fails without them too. SiGe and interface energies are unchecked. So these values are this method's, and aren't known to be a real contact's.", "properties": {}}, "notes": ["every interface is clean and at 0 K; the search lets the outer 3 to 4 Å of each crystal mix, which for a reactive metal can take up most or all of the contact, as that may be only 11 Å thick", "the search is short and can miss the lowest arrangement, and the barriers have no image lowering or band bending", "the k-mesh is shifted to leave out the zone's centre, so states at a band's very edge aren't sampled; a negative barrier means that the Fermi level lies in the band, and its size is rough", "VASP supplied the band edges' small steps from the k-mesh to the true extrema, and the spin–orbit shift"], "caution": "Some of these results are doubtful; see the notes after them.", "electron_barrier_eV": 0.61, "hole_barrier_eV": 0.51, "hse06_band_gap_eV": 1.12, "interface_energy_J_per_m2": -0.43, "interface_energy_with_no_reservoir_J_per_m2": -0.14, "values_are": "means over the cells", "cells_without_a_result": 0, "barrier_standard_error_eV": 0.1, "barrier_standard_error_is": "from the 0.14 eV by which such a contact's cells usually scatter", "chemical_potentials_against_the_elements_eV": {"Si": 0.0, "Pd": -0.19, "B": -0.47}, "cells": [{"contact_face": "(100)", "contact_strains_percent": [3.2, -0.9], "area_angstrom2": 83.7, "formula": "B24Pd76Si110", "electron_barrier_eV": 0.64, "hole_barrier_eV": 0.48, "interface_energy_J_per_m2": -0.46, "rough_electron_barriers_at_the_semiconductors_upper_and_lower_faces_from_the_field_in_its_middle_eV": [0.56, 0.71], "k_mesh": [6, 2, 1], "largest_force_eV_per_angstrom": 0.048, "relaxation_settled": true, "thickest_mixed_layer_angstrom": 2.5, "contact_atoms": 100, "contact_atoms_over_3.6_angstrom_from_the_semiconductors": 53, "structure_from_the_learned_potential": {"lattice_angstrom": [[0.0, 5.44, 0.0], [-15.386, 0.0, 0.0], [-2.095, -1.282, 41.115]], "species": ["B", "B", "Pd", "Pd", "Pd", "B", "B", "Pd", "Pd", "B", "Pd", "B", "Pd", "Pd", "Pd", "Pd", "Pd", "Pd", "Si", "Si", "Pd", "Pd", "Si", "Pd", "Pd", "Si", "Si", "Si", "Si", "Pd", "Pd", "Si", "Pd", "Pd", "Si", "Si", "Si", "Si", "Si", "Si", "Si", "Si", "Si", "Si", "Si", "Si", "Si", "Si", "Si", "Si", "Si", "Si", "Si", "Si", "Si", "Si", "Si", "Si", "Si", "Si", "Si", "Si", "Si", "Si", "Si", "Si", "Si", "Si", "Si", "Si", "Si", "Si", "Si", "Si", "Si", "Si", "Si", "Si", "Si", "Si", "Si", "Si", "Si", "Si", "Si", "Si", "Si", "Si", "Si", "Si", "Si", "Si", "Si", "Si", "Si", "Si", "Si", "Si", "Si", "Si", "Si", "Si", "Si", "Si", "Si", "Si", "Si", "Si", "Si", "Si", "Si", "Si", "Si", "Si", "Si", "Si", "Si", "Si", "Si", "Si", "Si", "Si", "Si", "Si", "Si", "Si", "Si", "Si", "Si", "Si", "Pd", "Pd", "Pd", "Pd", "Pd", "Si", "Si", "Pd", "Pd", "Pd", "Si", "Si", "Si", "Si", "Pd", "Pd", "Pd", "Pd", "Pd", "Pd", "Pd", "Pd", "Pd", "B", "Pd", "Pd", "Pd", "B", "B", "B", "B", "B", "Pd", "Pd", "Pd", "Pd", "Pd", "Pd", "Pd", "Pd", "Pd", "Pd", "Pd", "Pd", "B", "B", "B", "B", "B", "B", "Pd", "Pd", "Pd", "Pd", "Pd", "Pd", "Pd", "Pd", "Pd", "Pd", "Pd", "Pd", "B", "B", "B", "B", "B", "B", "Pd", "Pd", "Pd", "Pd", "Pd", "Pd", "Pd", "Pd", "Pd", "Pd", "Pd", "Pd"], "cartesian_positions_angstrom": [[-8.601, 2.214, -17.578], [-1.156, 4.989, -17.407], [-4.313, 0.344, -17.419], [-0.06, 3.041, -17.253], [-14.499, 0.363, -17.291], [-6.263, 4.945, -17.411], [-13.471, 2.231, -17.195], [-5.289, 2.97, -17.226], [-10.579, 3.119, -17.231], [-11.623, 4.996, -17.285], [-9.656, 0.335, -17.213], [-3.222, 2.241, -16.952], [-7.267, 0.939, -15.991], [-7.889, 3.661, -15.876], [-1.377, 1.156, -15.778], [-12.131, 1.055, -15.828], [-2.478, 4.001, -15.66], [-13.141, 3.735, -15.498], [-0.091, 4.602, -15.476], [-9.699, 1.941, -15.398], [-5.333, 4.653, -15.115], [-3.867, 1.762, -14.935], [-6.052, 2.51, -14.684], [-10.23, 4.472, -14.617], [-0.295, 2.946, -13.852], [-7.824, 5.07, -13.83], [-13.365, 2.041, -13.692], [-3.572, 5.042, -13.634], [-12.369, 5.151, -13.586], [-8.214, 2.042, -13.542], [-14.908, 0.192, -13.427], [-1.828, 1.133, -13.365], [-10.932, 1.718, -13.412], [-5.745, 0.861, -13.026], [-11.535, 4.178, -11.56], [-9.639, 2.744, -11.598], [-15.348, 4.116, -11.572], [-7.665, 4.107, -11.62], [-1.884, 2.693, -11.543], [-3.853, 4.008, -11.547], [-13.411, 2.789, -11.446], [-5.796, 2.667, -11.532], [-15.385, 0.007, -9.623], [-13.452, 1.345, -9.609], [-3.833, 5.426, -9.646], [-7.705, 0.02, -9.656], [-1.911, 1.354, -9.608], [-11.509, 0.049, -9.61], [-9.605, 1.414, -9.635], [-5.765, 1.342, -9.606], [-15.38, 4.077, -7.701], [-11.527, 4.089, -7.706], [-7.688, 4.094, -7.72], [-13.455, 2.724, -7.697], [-1.92, 2.719, -7.689], [-3.84, 4.081, -7.704], [-5.767, 2.724, -7.689], [-9.604, 2.734, -7.689], [-13.456, 1.363, -5.772], [-9.612, 1.362, -5.772], [-5.767, 1.363, -5.768], [-1.919, 1.357, -5.768], [-11.536, 0.0, -5.773], [-7.689, 0.001, -5.778], [-3.845, -0.0, -5.774], [0.005, -0.0, -5.774], [-11.539, 4.08, -3.846], [-7.693, 4.08, -3.846], [-3.846, 4.08, -3.846], [0.0, 4.08, -3.846], [-9.616, 2.72, -3.846], [-5.77, 2.72, -3.846], [-1.923, 2.72, -3.846], [-13.462, 2.72, -3.846], [-9.616, 1.36, -1.923], [-5.77, 1.36, -1.923], [-1.923, 1.36, -1.923], [-13.462, 1.36, -1.923], [-7.693, 0.0, -1.923], [-3.846, 0.0, -1.923], [0.0, 0.0, -1.923], [-11.539, 0.0, -1.923], [-7.693, 4.08, 0.0], [-3.846, 4.08, 0.0], [0.0, 4.08, 0.0], [-11.539, 4.08, 0.0], [-5.77, 2.72, 0.0], [-1.923, 2.72, 0.0], [-13.462, 2.72, 0.0], [-9.616, 2.72, 0.0], [-5.77, 1.36, 1.923], [-1.923, 1.36, 1.923], [-13.462, 1.36, 1.923], [-9.616, 1.36, 1.923], [-3.846, 0.0, 1.923], [0.0, 0.0, 1.923], [-11.539, 0.0, 1.923], [-7.693, 0.0, 1.923], [-3.846, 4.08, 3.846], [0.0, 4.08, 3.846], [-11.539, 4.08, 3.846], [-7.693, 4.08, 3.846], [-1.923, 2.72, 3.846], [-13.462, 2.72, 3.846], [-9.616, 2.72, 3.846], [-5.77, 2.72, 3.846], [-1.939, 1.378, 5.774], [-13.476, 1.341, 5.749], [-9.589, 1.346, 5.754], [-5.776, 1.351, 5.792], [-0.027, 0.022, 5.757], [-11.522, 0.024, 5.739], [-7.686, -0.035, 5.803], [-3.856, -0.009, 5.796], [-13.47, 2.775, 7.587], [-1.93, 2.769, 7.691], [-7.692, 4.034, 7.748], [-3.879, 4.064, 7.731], [-5.785, 2.672, 7.755], [-11.529, 4.038, 7.592], [0.006, 4.145, 7.722], [-9.731, 1.228, 9.582], [-9.608, 2.662, 7.694], [-2.007, 1.378, 9.59], [-3.9, 5.387, 9.68], [-5.789, 1.342, 9.716], [-13.634, 1.916, 9.74], [0.095, 0.198, 9.615], [-7.592, 5.209, 9.8], [-11.49, 5.09, 9.652], [-8.791, 2.349, 11.457], [-0.312, 3.376, 10.549], [-12.933, 3.945, 11.291], [-11.873, 1.327, 11.257], [-9.542, 5.0, 11.395], [-2.775, 2.654, 11.497], [-6.504, 3.856, 11.598], [-4.103, 4.595, 11.872], [-5.08, 1.919, 11.908], [-0.511, 0.737, 11.876], [-10.744, 3.182, 12.558], [-8.297, 0.688, 13.113], [-14.819, 2.976, 12.632], [-13.747, 0.425, 12.72], [-1.572, 3.869, 13.275], [-7.19, 2.689, 13.676], [-6.211, 5.302, 13.571], [-2.62, 1.263, 13.5], [-11.713, 5.117, 13.625], [-12.722, 2.407, 13.726], [-9.939, 1.768, 14.55], [-14.499, 4.471, 14.614], [-9.228, 4.444, 14.503], [-1.226, 5.415, 14.783], [0.075, 1.666, 14.592], [-3.832, 4.572, 14.785], [-4.861, 1.934, 14.915], [-2.933, 2.702, 15.045], [-8.276, 2.812, 15.516], [-5.539, 0.066, 15.617], [-10.838, 0.023, 15.527], [-13.642, 2.704, 15.66], [-12.732, 0.812, 16.132], [-2.352, 1.024, 16.271], [-7.538, 0.887, 16.009], [-1.401, 3.698, 16.097], [-6.476, 3.713, 16.277], [-11.674, 3.557, 16.145], [0.15, 0.945, 17.336], [-5.033, 0.835, 17.503], [-10.102, 0.906, 17.279], [-14.231, 3.61, 17.406], [-3.87, 3.569, 17.424], [-9.083, 3.638, 17.261], [-13.408, 5.49, 17.975], [-3.143, 5.454, 18.03], [-8.178, 5.461, 17.878], [-0.746, 2.722, 17.973], [-5.717, 2.814, 18.067], [-10.931, 2.76, 17.962], [-2.323, 1.732, 18.973], [-7.426, 1.751, 18.801], [-12.532, 1.726, 18.889], [-1.483, 4.458, 18.881], [-6.671, 4.462, 18.974], [-11.774, 4.453, 18.874], [0.28, 2.556, 19.921], [-4.862, 2.57, 20.01], [-9.926, 2.579, 19.85], [-14.349, 5.285, 19.872], [-4.079, 5.25, 19.958], [-9.258, 5.305, 19.777], [-0.446, 4.161, 21.063], [-5.53, 4.138, 21.32], [-10.688, 4.17, 21.016], [-3.32, 1.426, 21.105], [-8.399, 1.405, 20.936], [-13.56, 1.451, 21.018], [-2.36, 3.335, 21.463], [-7.488, 3.277, 21.434], [-12.62, 3.325, 21.385], [-1.368, 6.048, 21.386], [-6.476, 6.059, 21.334], [-11.645, 6.045, 21.457], [0.357, 2.591, 22.649], [-4.715, 2.519, 22.716], [-9.914, 2.659, 22.556], [-4.033, 5.34, 22.644], [-9.163, 5.351, 22.455], [-14.297, 5.34, 22.542]]}, "structure_relaxed_in_r2scan": {"lattice_angstrom": [[0.0, 5.44, 0.0], [-15.386, 0.0, 0.0], [-2.153, -1.199, 41.086]], "species": ["B", "B", "Pd", "Pd", "Pd", "B", "B", "Pd", "Pd", "B", "Pd", "B", "Pd", "Pd", "Pd", "Pd", "Pd", "Pd", "Si", "Si", "Pd", "Pd", "Si", "Pd", "Pd", "Si", "Si", "Si", "Si", "Pd", "Pd", "Si", "Pd", "Pd", "Si", "Si", "Si", "Si", "Si", "Si", "Si", "Si", "Si", "Si", "Si", "Si", "Si", "Si", "Si", "Si", "Si", "Si", "Si", "Si", "Si", "Si", "Si", "Si", "Si", "Si", "Si", "Si", "Si", "Si", "Si", "Si", "Si", "Si", "Si", "Si", "Si", "Si", "Si", "Si", "Si", "Si", "Si", "Si", "Si", "Si", "Si", "Si", "Si", "Si", "Si", "Si", "Si", "Si", "Si", "Si", "Si", "Si", "Si", "Si", "Si", "Si", "Si", "Si", "Si", "Si", "Si", "Si", "Si", "Si", "Si", "Si", "Si", "Si", "Si", "Si", "Si", "Si", "Si", "Si", "Si", "Si", "Si", "Si", "Si", "Si", "Si", "Si", "Si", "Si", "Si", "Si", "Si", "Si", "Si", "Si", "Pd", "Pd", "Pd", "Pd", "Pd", "Si", "Si", "Pd", "Pd", "Pd", "Si", "Si", "Si", "Si", "Pd", "Pd", "Pd", "Pd", "Pd", "Pd", "Pd", "Pd", "Pd", "B", "Pd", "Pd", "Pd", "B", "B", "B", "B", "B", "Pd", "Pd", "Pd", "Pd", "Pd", "Pd", "Pd", "Pd", "Pd", "Pd", "Pd", "Pd", "B", "B", "B", "B", "B", "B", "Pd", "Pd", "Pd", "Pd", "Pd", "Pd", "Pd", "Pd", "Pd", "Pd", "Pd", "Pd", "B", "B", "B", "B", "B", "B", "Pd", "Pd", "Pd", "Pd", "Pd", "Pd", "Pd", "Pd", "Pd", "Pd", "Pd", "Pd"], "cartesian_positions_angstrom": [[-8.499, 2.225, -17.451], [-1.101, 4.956, -17.336], [-4.337, 0.365, -17.508], [-0.017, 3.022, -17.223], [-14.456, 0.308, -17.234], [-6.287, 4.948, -17.289], [-13.441, 2.167, -17.212], [-5.256, 2.978, -17.297], [-10.487, 3.055, -17.269], [-11.487, 4.936, -17.313], [-9.554, 0.314, -17.158], [-3.22, 2.252, -16.949], [-7.195, 1.008, -15.86], [-7.821, 3.768, -15.805], [-1.319, 1.123, -15.704], [-12.012, 0.969, -15.783], [-2.389, 3.969, -15.635], [-13.125, 3.611, -15.502], [-0.031, 4.547, -15.389], [-9.681, 1.918, -15.337], [-5.164, 4.647, -15.198], [-3.877, 1.775, -14.978], [-6.016, 2.639, -14.602], [-10.357, 4.157, -14.644], [-0.253, 2.928, -13.724], [-8.271, 5.25, -13.753], [-13.248, 1.961, -13.655], [-3.678, 5.134, -13.495], [-12.524, 5.066, -13.643], [-8.222, 2.293, -13.467], [-15.003, 0.234, -13.358], [-1.911, 1.18, -13.359], [-10.664, 1.123, -13.267], [-5.892, 0.838, -13.132], [-11.532, 4.272, -11.586], [-9.735, 2.742, -11.596], [-15.354, 4.108, -11.53], [-7.716, 4.157, -11.632], [-1.887, 2.697, -11.502], [-3.87, 3.96, -11.499], [-13.389, 2.82, -11.452], [-5.844, 2.67, -11.583], [-15.39, 0.021, -9.614], [-13.465, 1.376, -9.61], [-3.875, 5.424, -9.64], [-7.753, 0.021, -9.644], [-1.934, 1.332, -9.602], [-11.538, 0.066, -9.59], [-9.641, 1.434, -9.626], [-5.814, 1.346, -9.637], [-15.395, 4.081, -7.7], [-11.543, 4.093, -7.702], [-7.708, 4.097, -7.714], [-13.468, 2.736, -7.692], [-1.94, 2.724, -7.698], [-3.867, 4.081, -7.704], [-5.792, 2.721, -7.709], [-9.619, 2.74, -7.678], [-13.466, 1.365, -5.774], [-9.617, 1.362, -5.77], [-5.777, 1.368, -5.776], [-1.931, 1.362, -5.772], [-11.543, 0.005, -5.772], [-7.693, 0.004, -5.775], [-3.856, 0.0, -5.776], [-0.007, 0.004, -5.773], [-11.539, 4.08, -3.846], [-7.693, 4.08, -3.846], [-3.846, 4.08, -3.846], [0.0, 4.08, -3.846], [-9.616, 2.72, -3.846], [-5.77, 2.72, -3.846], [-1.923, 2.72, -3.846], [-13.462, 2.72, -3.846], [-9.616, 1.36, -1.923], [-5.77, 1.36, -1.923], [-1.923, 1.36, -1.923], [-13.462, 1.36, -1.923], [-7.693, 0.0, -1.923], [-3.846, 0.0, -1.923], [0.0, 0.0, -1.923], [-11.539, 0.0, -1.923], [-7.693, 4.08, 0.0], [-3.846, 4.08, 0.0], [0.0, 4.08, 0.0], [-11.539, 4.08, 0.0], [-5.77, 2.72, 0.0], [-1.923, 2.72, 0.0], [-13.462, 2.72, 0.0], [-9.616, 2.72, 0.0], [-5.77, 1.36, 1.923], [-1.923, 1.36, 1.923], [-13.462, 1.36, 1.923], [-9.616, 1.36, 1.923], [-3.846, 0.0, 1.923], [0.0, 0.0, 1.923], [-11.539, 0.0, 1.923], [-7.693, 0.0, 1.923], [-3.846, 4.08, 3.846], [0.0, 4.08, 3.846], [-11.539, 4.08, 3.846], [-7.693, 4.08, 3.846], [-1.923, 2.72, 3.846], [-13.462, 2.72, 3.846], [-9.616, 2.72, 3.846], [-5.77, 2.72, 3.846], [-1.934, 1.374, 5.764], [-13.465, 1.343, 5.743], [-9.583, 1.342, 5.753], [-5.771, 1.346, 5.796], [-0.02, 0.031, 5.738], [-11.513, 0.02, 5.753], [-7.682, -0.038, 5.809], [-3.849, -0.015, 5.802], [-13.461, 2.782, 7.574], [-1.896, 2.757, 7.671], [-7.691, 4.043, 7.762], [-3.861, 4.047, 7.736], [-5.779, 2.672, 7.758], [-11.517, 4.044, 7.62], [0.024, 4.151, 7.675], [-9.877, 1.326, 9.64], [-9.597, 2.651, 7.7], [-1.968, 1.356, 9.568], [-3.866, 5.401, 9.666], [-5.769, 1.324, 9.706], [-13.694, 1.942, 9.724], [0.124, 0.143, 9.612], [-7.487, 5.113, 9.87], [-11.462, 4.985, 9.745], [-8.792, 2.392, 11.445], [-0.38, 3.324, 10.54], [-13.083, 3.963, 11.293], [-11.9, 1.365, 11.187], [-9.463, 5.069, 11.308], [-2.742, 2.612, 11.49], [-6.354, 3.832, 11.598], [-4.006, 4.573, 11.87], [-5.028, 1.88, 11.903], [-0.58, 0.64, 11.86], [-10.766, 3.249, 12.444], [-8.227, 0.69, 13.078], [-14.916, 2.894, 12.642], [-13.796, 0.466, 12.696], [-1.624, 3.797, 13.349], [-7.151, 2.684, 13.66], [-6.153, 5.298, 13.557], [-2.649, 1.221, 13.502], [-11.763, 5.122, 13.568], [-12.713, 2.409, 13.679], [-9.928, 1.755, 14.471], [-14.509, 4.416, 14.554], [-9.257, 4.444, 14.423], [-1.277, 5.374, 14.782], [0.087, 1.598, 14.616], [-3.843, 4.55, 14.864], [-4.846, 1.914, 14.938], [-2.913, 2.679, 15.054], [-8.28, 2.833, 15.468], [-5.568, 0.062, 15.626], [-10.876, 0.051, 15.461], [-13.576, 2.724, 15.62], [-12.787, 0.797, 16.103], [-2.36, 0.998, 16.276], [-7.567, 0.883, 15.998], [-1.372, 3.665, 16.138], [-6.455, 3.69, 16.26], [-11.627, 3.558, 16.119], [0.103, 0.917, 17.415], [-5.038, 0.855, 17.508], [-10.152, 0.875, 17.253], [-14.185, 3.593, 17.382], [-3.847, 3.586, 17.476], [-9.05, 3.612, 17.259], [-13.427, 5.487, 17.974], [-3.138, 5.492, 18.065], [-8.221, 5.481, 17.88], [-0.705, 2.752, 18.001], [-5.712, 2.829, 18.073], [-10.897, 2.761, 17.956], [-2.296, 1.742, 19.005], [-7.433, 1.757, 18.799], [-12.507, 1.705, 18.876], [-1.506, 4.452, 18.933], [-6.679, 4.48, 18.943], [-11.786, 4.43, 18.873], [0.314, 2.569, 19.92], [-4.841, 2.629, 20.016], [-9.936, 2.568, 19.862], [-14.354, 5.292, 19.882], [-4.09, 5.296, 19.982], [-9.243, 5.292, 19.794], [-0.457, 4.17, 21.06], [-5.582, 4.184, 21.332], [-10.707, 4.177, 21.0], [-3.312, 1.465, 21.125], [-8.388, 1.419, 20.926], [-13.516, 1.456, 20.984], [-2.379, 3.374, 21.46], [-7.54, 3.334, 21.342], [-12.625, 3.348, 21.378], [-1.362, 6.069, 21.418], [-6.458, 6.129, 21.281], [-11.625, 6.058, 21.422], [0.344, 2.651, 22.648], [-4.751, 2.619, 22.721], [-9.936, 2.735, 22.576], [-4.031, 5.422, 22.691], [-9.167, 5.418, 22.501], [-14.277, 5.387, 22.554]]}}, {"contact_face": "(100)", "contact_strains_percent": [-0.9, -3.2], "area_angstrom2": 104.6, "formula": "B32Pd100Si128", "electron_barrier_eV": 0.59, "hole_barrier_eV": 0.53, "interface_energy_J_per_m2": -0.4, "depth_of_the_deepest_atom_whose_bonding_differs_from_the_bulks_angstrom": 3.8, "k_mesh": [6, 2, 1], "largest_force_eV_per_angstrom": 0.078, "relaxation_settled": true, "thickest_mixed_layer_angstrom": 3.6, "contact_atoms": 132, "contact_atoms_over_3.6_angstrom_from_the_semiconductors": 73, "structure_from_the_learned_potential": {"lattice_angstrom": [[0.0, 5.44, 0.0], [-19.232, 0.0, 0.0], [-2.075, 0.305, 39.669]], "species": ["Pd", "B", "B", "Pd", "Pd", "B", "B", "Pd", "Pd", "Pd", "Pd", "B", "B", "B", "Pd", "B", "Pd", "Pd", "Pd", "Pd", "Pd", "Pd", "Pd", "Pd", "Si", "Si", "Pd", "Pd", "Pd", "Pd", "Pd", "Pd", "Si", "Pd", "Si", "Si", "Si", "Si", "Si", "Pd", "Pd", "Si", "Si", "Si", "Si", "Si", "Pd", "Si", "Si", "Si", "Si", "Si", "Si", "Si", "Si", "Si", "Si", "Si", "Si", "Si", "Si", "Si", "Si", "Si", "Si", "Si", "Si", "Si", "Si", "Si", "Si", "Si", "Si", "Si", "Si", "Si", "Si", "Si", "Si", "Si", "Si", "Si", "Si", "Si", "Si", "Si", "Si", "Si", "Si", "Si", "Si", "Si", "Si", "Si", "Si", "Si", "Si", "Si", "Si", "Si", "Si", "Si", "Si", "Si", "Si", "Si", "Si", "Si", "Si", "Si", "Si", "Si", "Si", "Si", "Si", "Si", "Si", "Si", "Si", "Si", "Si", "Si", "Si", "Si", "Si", "Si", "Si", "Si", "Si", "Si", "Si", "Si", "Si", "Si", "Si", "Si", "Si", "Si", "Si", "Si", "Si", "Si", "Si", "Si", "Si", "Si", "Si", "Si", "Si", "Si", "Si", "Si", "Pd", "Pd", "Pd", "Si", "Pd", "Pd", "Pd", "Si", "Si", "Si", "Si", "Pd", "Si", "Pd", "Pd", "Pd", "Si", "Si", "Si", "Si", "Pd", "Pd", "Pd", "Pd", "Pd", "Pd", "Pd", "Pd", "Pd", "B", "B", "Pd", "B", "Pd", "Pd", "B", "Pd", "Pd", "B", "B", "B", "B", "Pd", "Pd", "Pd", "Pd", "Pd", "Pd", "Pd", "Pd", "Pd", "Pd", "Pd", "Pd", "Pd", "Pd", "Pd", "Pd", "Pd", "Pd", "B", "B", "B", "B", "B", "B", "B", "B", "Pd", "Pd", "Pd", "Pd", "Pd", "Pd", "Pd", "Pd", "Pd", "Pd", "Pd", "Pd", "Pd", "Pd", "Pd", "Pd", "B", "B", "B", "B", "B", "B", "B", "B", "Pd", "Pd", "Pd", "Pd", "Pd", "Pd", "Pd", "Pd", "Pd", "Pd", "Pd", "Pd", "Pd", "Pd", "Pd", "Pd"], "cartesian_positions_angstrom": [[-12.052, 1.02, -15.411], [-15.09, 0.098, -15.415], [-13.136, 2.835, -15.256], [-2.345, 0.953, -15.108], [-7.148, 0.893, -15.179], [-3.364, 2.823, -15.104], [-10.092, 0.08, -15.257], [-1.435, 3.66, -15.153], [-6.32, 3.622, -15.166], [-16.101, 3.628, -15.123], [-16.954, 0.979, -15.092], [-0.447, 0.122, -15.027], [-18.104, 2.849, -15.043], [-8.223, 2.724, -14.875], [-11.279, 3.777, -14.82], [-5.272, 0.024, -14.705], [-8.769, 4.481, -13.839], [-3.62, 4.441, -13.728], [-4.615, 1.757, -13.654], [-14.321, 1.468, -13.754], [-13.849, 4.19, -13.692], [-9.945, 1.638, -13.664], [-18.447, 4.431, -13.658], [0.004, 1.721, -13.62], [-16.086, 5.227, -13.199], [-12.023, 0.239, -13.225], [-7.452, 2.269, -12.689], [-6.001, 4.996, -12.562], [-16.721, 2.484, -12.334], [-12.156, 2.307, -11.923], [-2.267, 2.402, -11.924], [-1.406, 5.108, -11.851], [-14.47, 3.003, -11.628], [-10.437, 4.75, -11.676], [0.021, 3.206, -11.602], [-5.414, 2.532, -11.562], [-8.015, 4.367, -11.534], [-9.644, 2.485, -11.464], [-3.767, 4.223, -11.416], [-17.353, 5.188, -11.21], [-13.177, 5.008, -11.148], [-17.967, 1.833, -10.076], [-15.312, 5.195, -9.918], [-2.008, 1.405, -9.802], [-13.24, 1.572, -9.806], [-0.156, 5.372, -9.751], [-15.648, 2.222, -9.648], [-5.755, 1.4, -9.524], [-11.413, 5.354, -9.539], [-7.649, 0.026, -9.498], [-9.574, 1.346, -9.446], [-3.872, 5.484, -9.469], [-17.322, 2.731, -7.798], [-1.888, 2.704, -7.782], [-15.377, 4.138, -7.779], [-19.235, 4.109, -7.766], [-13.474, 2.714, -7.718], [-5.742, 2.744, -7.62], [-7.661, 4.079, -7.62], [-9.596, 2.756, -7.596], [-3.804, 4.061, -7.631], [-11.541, 4.053, -7.622], [-13.48, 1.357, -5.787], [-9.611, 1.35, -5.733], [-5.746, 1.348, -5.74], [-1.899, 1.379, -5.808], [-17.322, 1.378, -5.829], [-11.55, 0.014, -5.746], [-7.68, 0.019, -5.733], [-3.812, 0.008, -5.745], [0.002, -0.006, -5.798], [-15.405, 0.006, -5.793], [-11.539, 4.08, -3.846], [-7.693, 4.08, -3.846], [-3.846, 4.08, -3.846], [0.0, 4.08, -3.846], [-15.386, 4.08, -3.846], [-9.616, 2.72, -3.846], [-5.77, 2.72, -3.846], [-1.923, 2.72, -3.846], [-17.309, 2.72, -3.846], [-13.462, 2.72, -3.846], [-9.616, 1.36, -1.923], [-5.77, 1.36, -1.923], [-1.923, 1.36, -1.923], [-17.309, 1.36, -1.923], [-13.462, 1.36, -1.923], [-7.693, 0.0, -1.923], [-3.846, 0.0, -1.923], [-19.232, 0.0, -1.923], [-15.386, 0.0, -1.923], [-11.539, 0.0, -1.923], [-7.693, 4.08, 0.0], [-3.846, 4.08, 0.0], [0.0, 4.08, 0.0], [-15.386, 4.08, 0.0], [-11.539, 4.08, 0.0], [-5.77, 2.72, 0.0], [-1.923, 2.72, 0.0], [-17.309, 2.72, 0.0], [-13.462, 2.72, 0.0], [-9.616, 2.72, 0.0], [-5.77, 1.36, 1.923], [-1.923, 1.36, 1.923], [-17.309, 1.36, 1.923], [-13.462, 1.36, 1.923], [-9.616, 1.36, 1.923], [-3.846, 0.0, 1.923], [-19.232, 0.0, 1.923], [-15.386, 0.0, 1.923], [-11.539, 0.0, 1.923], [-7.693, 0.0, 1.923], [-3.846, 4.08, 3.846], [0.0, 4.08, 3.846], [-15.386, 4.08, 3.846], [-11.539, 4.08, 3.846], [-7.693, 4.08, 3.846], [-1.923, 2.72, 3.846], [-17.309, 2.72, 3.846], [-13.462, 2.72, 3.846], [-9.616, 2.72, 3.846], [-5.77, 2.72, 3.846], [-1.925, 1.358, 5.775], [-17.319, 1.35, 5.781], [-13.462, 1.35, 5.755], [-9.61, 1.358, 5.754], [-5.776, 1.353, 5.763], [-0.015, -0.023, 5.814], [-15.388, 0.002, 5.796], [-11.539, 0.004, 5.762], [-7.688, 0.006, 5.746], [-3.852, 0.006, 5.755], [-3.914, 4.067, 7.648], [-17.301, 2.716, 7.705], [-7.658, 4.11, 7.665], [-13.453, 2.714, 7.658], [-9.591, 2.778, 7.624], [-15.376, 4.057, 7.723], [-11.531, 4.077, 7.677], [-0.031, 4.03, 7.789], [-5.795, 2.691, 7.694], [-2.002, 2.699, 7.721], [-7.629, 0.108, 9.549], [-15.107, -0.397, 9.834], [-2.105, 1.209, 9.59], [-9.566, 1.428, 9.528], [-17.378, 1.462, 9.681], [-0.012, 0.057, 9.707], [-13.41, 1.395, 9.598], [-11.439, 5.454, 9.565], [-4.149, 5.223, 9.659], [-5.71, 1.569, 9.78], [-0.239, 2.975, 10.447], [-15.529, 4.056, 12.02], [-4.919, 3.484, 11.28], [-7.322, 4.19, 11.428], [-12.941, 5.084, 11.404], [-2.511, 4.925, 11.442], [-9.906, 5.037, 11.456], [-2.808, 2.413, 11.501], [-13.419, 2.747, 11.566], [-9.308, 2.598, 11.541], [-17.54, 2.657, 11.851], [-15.529, 1.415, 11.245], [-19.263, 4.966, 12.022], [-6.98, 1.772, 11.953], [-11.33, 2.954, 12.723], [-1.198, 3.145, 13.088], [-5.799, 5.285, 12.969], [-16.178, 5.919, 13.435], [-11.531, 0.538, 13.195], [-1.896, 0.755, 13.403], [-4.239, 1.636, 13.517], [-17.83, 4.03, 13.804], [-18.552, 1.257, 13.671], [-9.239, 1.336, 13.681], [-8.337, 4.067, 13.668], [-13.961, 1.549, 13.663], [-3.689, 4.347, 13.916], [-13.306, 4.273, 14.039], [-6.79, 2.007, 14.911], [-19.314, 2.907, 15.166], [-7.956, 0.177, 15.071], [-16.374, 2.08, 15.261], [-9.664, 2.866, 15.126], [-11.64, 2.042, 15.314], [-1.073, 4.858, 15.259], [-4.895, 2.911, 15.175], [-10.678, 4.757, 15.135], [-6.036, 4.74, 15.26], [-14.415, 2.899, 15.315], [-17.463, 0.198, 15.448], [-2.996, 0.173, 15.548], [-12.554, 5.571, 15.594], [-2.075, 2.114, 15.427], [-15.556, 4.749, 15.457], [-4.492, 1.274, 16.499], [-9.094, 1.271, 16.492], [-13.983, 1.248, 16.612], [-18.797, 1.338, 16.572], [-8.429, 3.966, 16.499], [-13.226, 3.928, 16.749], [-18.108, 3.988, 16.63], [-3.737, 3.966, 16.662], [-6.898, 0.49, 17.883], [-11.614, 0.513, 17.793], [-16.521, 0.515, 17.872], [-2.127, 0.522, 17.787], [-6.036, 3.192, 17.886], [-10.702, 3.233, 17.841], [-15.598, 3.207, 17.915], [-1.189, 3.249, 17.912], [-5.037, 5.076, 18.16], [-9.698, 5.119, 18.056], [-14.65, 5.082, 18.251], [-19.455, 5.133, 18.158], [-7.94, 2.393, 18.071], [-12.57, 2.383, 18.269], [-17.511, 2.406, 18.185], [-3.104, 2.402, 18.166], [-9.196, 1.272, 19.323], [-13.984, 1.264, 19.387], [-18.866, 1.277, 19.374], [-4.453, 1.263, 19.335], [-8.445, 3.993, 19.328], [-13.254, 3.989, 19.449], [-18.101, 4.009, 19.402], [-3.72, 3.988, 19.406], [-6.818, 2.05, 20.468], [-11.575, 2.038, 20.436], [-16.422, 2.056, 20.383], [-2.067, 2.048, 20.39], [-6.101, 4.764, 20.464], [-10.83, 4.771, 20.4], [-15.689, 4.804, 20.427], [-1.308, 4.777, 20.389], [-7.318, 3.6, 21.818], [-12.168, 3.648, 21.62], [-17.097, 3.668, 21.542], [-2.622, 3.645, 21.649], [-10.305, 0.889, 21.733], [-15.052, 0.969, 21.627], [-0.73, 0.929, 21.61], [-5.554, 0.906, 21.733], [-8.389, 5.502, 21.881], [-13.165, 5.546, 21.925], [-18.075, 5.527, 21.988], [-3.636, 5.533, 21.9], [-9.256, 2.781, 21.872], [-14.085, 2.863, 21.928], [-18.976, 2.808, 21.881], [-4.516, 2.805, 21.959], [-6.782, 1.983, 23.26], [-11.542, 2.063, 23.247], [-16.503, 2.092, 23.111], [-2.024, 2.019, 23.161], [-10.894, 4.704, 23.149], [-15.737, 4.775, 23.181], [-1.316, 4.763, 23.158], [-6.107, 4.755, 23.248]]}, "structure_relaxed_in_r2scan": {"lattice_angstrom": [[0.0, 5.44, 0.0], [-19.232, 0.0, 0.0], [-2.056, 0.324, 39.677]], "species": ["Pd", "B", "B", "Pd", "Pd", "B", "B", "Pd", "Pd", "Pd", "Pd", "B", "B", "B", "Pd", "B", "Pd", "Pd", "Pd", "Pd", "Pd", "Pd", "Pd", "Pd", "Si", "Si", "Pd", "Pd", "Pd", "Pd", "Pd", "Pd", "Si", "Pd", "Si", "Si", "Si", "Si", "Si", "Pd", "Pd", "Si", "Si", "Si", "Si", "Si", "Pd", "Si", "Si", "Si", "Si", "Si", "Si", "Si", "Si", "Si", "Si", "Si", "Si", "Si", "Si", "Si", "Si", "Si", "Si", "Si", "Si", "Si", "Si", "Si", "Si", "Si", "Si", "Si", "Si", "Si", "Si", "Si", "Si", "Si", "Si", "Si", "Si", "Si", "Si", "Si", "Si", "Si", "Si", "Si", "Si", "Si", "Si", "Si", "Si", "Si", "Si", "Si", "Si", "Si", "Si", "Si", "Si", "Si", "Si", "Si", "Si", "Si", "Si", "Si", "Si", "Si", "Si", "Si", "Si", "Si", "Si", "Si", "Si", "Si", "Si", "Si", "Si", "Si", "Si", "Si", "Si", "Si", "Si", "Si", "Si", "Si", "Si", "Si", "Si", "Si", "Si", "Si", "Si", "Si", "Si", "Si", "Si", "Si", "Si", "Si", "Si", "Si", "Si", "Si", "Si", "Si", "Pd", "Pd", "Pd", "Si", "Pd", "Pd", "Pd", "Si", "Si", "Si", "Si", "Pd", "Si", "Pd", "Pd", "Pd", "Si", "Si", "Si", "Si", "Pd", "Pd", "Pd", "Pd", "Pd", "Pd", "Pd", "Pd", "Pd", "B", "B", "Pd", "B", "Pd", "Pd", "B", "Pd", "Pd", "B", "B", "B", "B", "Pd", "Pd", "Pd", "Pd", "Pd", "Pd", "Pd", "Pd", "Pd", "Pd", "Pd", "Pd", "Pd", "Pd", "Pd", "Pd", "Pd", "Pd", "B", "B", "B", "B", "B", "B", "B", "B", "Pd", "Pd", "Pd", "Pd", "Pd", "Pd", "Pd", "Pd", "Pd", "Pd", "Pd", "Pd", "Pd", "Pd", "Pd", "Pd", "B", "B", "B", "B", "B", "B", "B", "B", "Pd", "Pd", "Pd", "Pd", "Pd", "Pd", "Pd", "Pd", "Pd", "Pd", "Pd", "Pd", "Pd", "Pd", "Pd", "Pd"], "cartesian_positions_angstrom": [[-12.062, 1.014, -15.407], [-15.1, 0.11, -15.366], [-13.161, 2.852, -15.243], [-2.336, 0.961, -15.181], [-7.155, 0.891, -15.161], [-3.349, 2.818, -15.1], [-10.12, 0.074, -15.27], [-1.435, 3.671, -15.132], [-6.335, 3.627, -15.19], [-16.131, 3.644, -15.119], [-16.978, 0.991, -15.104], [-0.441, 0.133, -14.996], [-18.131, 2.862, -15.025], [-8.23, 2.728, -14.898], [-11.298, 3.779, -14.829], [-5.274, 0.044, -14.707], [-8.779, 4.482, -13.846], [-3.628, 4.452, -13.745], [-4.572, 1.758, -13.618], [-14.311, 1.518, -13.732], [-13.856, 4.238, -13.69], [-9.962, 1.626, -13.652], [-18.439, 4.446, -13.615], [-0.016, 1.73, -13.607], [-16.085, 5.285, -13.185], [-12.022, 0.267, -13.207], [-7.455, 2.268, -12.723], [-6.013, 4.984, -12.592], [-16.752, 2.425, -12.295], [-12.178, 2.319, -11.906], [-2.253, 2.44, -11.92], [-1.449, 5.141, -11.85], [-14.491, 3.02, -11.628], [-10.47, 4.685, -11.706], [0.026, 3.248, -11.549], [-5.473, 2.54, -11.535], [-8.026, 4.352, -11.529], [-9.589, 2.473, -11.453], [-3.827, 4.22, -11.426], [-17.325, 5.167, -11.175], [-13.184, 5.03, -11.121], [-17.963, 1.819, -10.064], [-15.299, 5.216, -9.88], [-1.991, 1.39, -9.819], [-13.247, 1.571, -9.811], [-0.14, 5.335, -9.763], [-15.657, 2.225, -9.635], [-5.754, 1.385, -9.504], [-11.39, 5.354, -9.547], [-7.637, 0.024, -9.498], [-9.557, 1.34, -9.438], [-3.864, 5.48, -9.473], [-17.322, 2.715, -7.783], [-1.886, 2.69, -7.794], [-15.374, 4.115, -7.766], [-19.237, 4.095, -7.759], [-13.458, 2.708, -7.708], [-5.734, 2.744, -7.614], [-7.655, 4.076, -7.617], [-9.583, 2.746, -7.592], [-3.796, 4.058, -7.631], [-11.527, 4.046, -7.637], [-13.476, 1.349, -5.784], [-9.608, 1.343, -5.732], [-5.741, 1.347, -5.74], [-1.9, 1.375, -5.81], [-17.321, 1.371, -5.821], [-11.546, 0.007, -5.754], [-7.674, 0.018, -5.735], [-3.808, 0.007, -5.747], [0.002, -0.01, -5.798], [-15.402, 0.0, -5.793], [-11.539, 4.08, -3.846], [-7.693, 4.08, -3.846], [-3.846, 4.08, -3.846], [0.0, 4.08, -3.846], [-15.386, 4.08, -3.846], [-9.616, 2.72, -3.846], [-5.77, 2.72, -3.846], [-1.923, 2.72, -3.846], [-17.309, 2.72, -3.846], [-13.462, 2.72, -3.846], [-9.616, 1.36, -1.923], [-5.77, 1.36, -1.923], [-1.923, 1.36, -1.923], [-17.309, 1.36, -1.923], [-13.462, 1.36, -1.923], [-7.693, 0.0, -1.923], [-3.846, 0.0, -1.923], [-19.232, 0.0, -1.923], [-15.386, 0.0, -1.923], [-11.539, 0.0, -1.923], [-7.693, 4.08, 0.0], [-3.846, 4.08, 0.0], [0.0, 4.08, 0.0], [-15.386, 4.08, 0.0], [-11.539, 4.08, 0.0], [-5.77, 2.72, 0.0], [-1.923, 2.72, 0.0], [-17.309, 2.72, 0.0], [-13.462, 2.72, 0.0], [-9.616, 2.72, 0.0], [-5.77, 1.36, 1.923], [-1.923, 1.36, 1.923], [-17.309, 1.36, 1.923], [-13.462, 1.36, 1.923], [-9.616, 1.36, 1.923], [-3.846, 0.0, 1.923], [-19.232, 0.0, 1.923], [-15.386, 0.0, 1.923], [-11.539, 0.0, 1.923], [-7.693, 0.0, 1.923], [-3.846, 4.08, 3.846], [0.0, 4.08, 3.846], [-15.386, 4.08, 3.846], [-11.539, 4.08, 3.846], [-7.693, 4.08, 3.846], [-1.923, 2.72, 3.846], [-17.309, 2.72, 3.846], [-13.462, 2.72, 3.846], [-9.616, 2.72, 3.846], [-5.77, 2.72, 3.846], [-1.936, 1.352, 5.769], [-17.324, 1.344, 5.784], [-13.461, 1.346, 5.756], [-9.616, 1.358, 5.752], [-5.781, 1.352, 5.764], [-0.026, -0.027, 5.815], [-15.388, 0.001, 5.799], [-11.537, -0.002, 5.764], [-7.693, 0.008, 5.733], [-3.858, 0.001, 5.753], [-3.921, 4.069, 7.652], [-17.305, 2.716, 7.706], [-7.665, 4.101, 7.638], [-13.456, 2.706, 7.665], [-9.596, 2.772, 7.62], [-15.379, 4.06, 7.729], [-11.538, 4.078, 7.686], [-0.036, 4.022, 7.776], [-5.799, 2.686, 7.696], [-2.008, 2.694, 7.705], [-7.616, 0.098, 9.497], [-15.05, -0.472, 9.869], [-2.09, 1.242, 9.602], [-9.555, 1.414, 9.52], [-17.44, 1.503, 9.7], [-0.013, 0.04, 9.681], [-13.414, 1.385, 9.608], [-11.437, 5.466, 9.557], [-4.14, 5.262, 9.64], [-5.747, 1.555, 9.784], [-0.185, 3.078, 10.49], [-15.504, 4.01, 12.06], [-4.936, 3.515, 11.244], [-7.365, 4.205, 11.402], [-12.936, 5.038, 11.382], [-2.511, 4.927, 11.403], [-9.917, 5.031, 11.47], [-2.819, 2.468, 11.51], [-13.42, 2.727, 11.555], [-9.285, 2.6, 11.517], [-17.516, 2.617, 11.884], [-15.523, 1.351, 11.22], [-19.285, 4.998, 12.047], [-6.943, 1.826, 11.999], [-11.328, 2.957, 12.691], [-1.21, 3.153, 13.092], [-5.837, 5.279, 12.943], [-16.197, 5.925, 13.418], [-11.552, 0.556, 13.193], [-1.921, 0.718, 13.413], [-4.264, 1.621, 13.463], [-17.83, 4.045, 13.795], [-18.597, 1.263, 13.694], [-9.242, 1.32, 13.655], [-8.36, 4.047, 13.654], [-13.986, 1.575, 13.646], [-3.701, 4.332, 13.864], [-13.297, 4.305, 14.047], [-6.789, 2.027, 14.986], [-19.29, 2.913, 15.191], [-7.959, 0.176, 15.044], [-16.36, 2.078, 15.26], [-9.65, 2.869, 15.11], [-11.626, 2.07, 15.327], [-1.073, 4.842, 15.299], [-4.894, 2.9, 15.126], [-10.661, 4.771, 15.133], [-6.038, 4.756, 15.238], [-14.403, 2.911, 15.31], [-17.446, 0.201, 15.455], [-2.994, 0.161, 15.522], [-12.515, 5.588, 15.612], [-2.057, 2.098, 15.42], [-15.554, 4.763, 15.453], [-4.461, 1.268, 16.519], [-9.082, 1.269, 16.498], [-13.966, 1.254, 16.624], [-18.777, 1.321, 16.605], [-8.43, 3.969, 16.516], [-13.221, 3.931, 16.76], [-18.094, 3.978, 16.646], [-3.742, 3.951, 16.638], [-6.882, 0.48, 17.918], [-11.594, 0.497, 17.82], [-16.503, 0.495, 17.92], [-2.124, 0.496, 17.828], [-6.025, 3.175, 17.929], [-10.698, 3.217, 17.891], [-15.591, 3.188, 17.939], [-1.201, 3.222, 17.936], [-5.016, 5.078, 18.134], [-9.677, 5.11, 18.063], [-14.636, 5.066, 18.255], [-19.455, 5.113, 18.177], [-7.932, 2.391, 18.062], [-12.578, 2.377, 18.265], [-17.505, 2.401, 18.182], [-3.115, 2.385, 18.154], [-9.168, 1.265, 19.338], [-13.95, 1.243, 19.4], [-18.832, 1.262, 19.388], [-4.435, 1.253, 19.35], [-8.438, 3.984, 19.346], [-13.274, 3.971, 19.467], [-18.123, 3.985, 19.416], [-3.726, 3.983, 19.395], [-6.794, 2.048, 20.485], [-11.548, 2.061, 20.44], [-16.381, 2.092, 20.397], [-2.049, 2.066, 20.39], [-6.098, 4.769, 20.474], [-10.837, 4.78, 20.395], [-15.714, 4.836, 20.432], [-1.326, 4.804, 20.393], [-7.318, 3.619, 21.811], [-12.157, 3.667, 21.639], [-17.09, 3.693, 21.573], [-2.6, 3.657, 21.665], [-10.276, 0.905, 21.698], [-15.037, 0.995, 21.64], [-0.73, 0.953, 21.627], [-5.541, 0.918, 21.756], [-8.379, 5.529, 21.894], [-13.151, 5.584, 21.903], [-18.073, 5.573, 21.957], [-3.626, 5.551, 21.891], [-9.239, 2.804, 21.866], [-14.072, 2.899, 21.946], [-18.98, 2.847, 21.854], [-4.502, 2.832, 21.939], [-6.771, 2.009, 23.284], [-11.518, 2.089, 23.249], [-16.502, 2.12, 23.122], [-2.016, 2.055, 23.163], [-10.877, 4.741, 23.146], [-15.752, 4.815, 23.176], [-1.313, 4.787, 23.174], [-6.094, 4.766, 23.248]]}}], "notes_on_the_results": {"notes": ["in all of its cells the two crystals have mixed, so the interface isn't abrupt: the barrier there is that of the mixed layer found, and not of the contact's own crystal and face, and the interface energy includes the heat of that reaction, as far as this thin cell and short search let it go", "the search could add or remove atoms at the chemical potentials given, as if from a reservoir, and the interface energy includes what that gained; had the two crystals been their only source, with pure elements left over, the same cells would give −0.14 J/m², or less if those elements reacted in turn"]}, "run_times": ["structure search with the learned potential PET-MAD, 3 runs (210 to 264 atoms): 1,604 to 1,766 s each on 16 vCPUs (AMD EPYC).", "r²SCAN relaxation in our DFT code (210 atoms): 1,066 s on 16 vCPUs (Intel Xeon).", "r²SCAN single point in our DFT code (210 atoms): 1,828 s on 16 vCPUs (AMD EPYC).", "r²SCAN relaxation in our DFT code (260 atoms): 349 s on 60 vCPUs (AMD EPYC).", "r²SCAN single point in our DFT code (260 atoms): 219 s on 60 vCPUs (AMD EPYC)."]}